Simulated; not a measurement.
{"formula": "Ba5Ru2O10", "space_group": "P6_3/mmc", "property": "magnetic ordering temperature, exchange couplings and magnons", "method": {"name": "r²SCAN linear response, with a classical Monte Carlo", "program": "The DFT code and UppASD 6.0.2"}, "notes": ["These values belong to the calculated collinear order, which may well not be the real one, and another order would have others.", "The spins are turned slightly, with all the electrons free to relax, and the energy is mapped on E = −Σ J e·e over pairs of unit vectors, so a positive J favours parallel spins.", "The model leaves out anisotropy, which can hold a collinear order against a small gain.", "The Curie–Weiss temperature is much rougher than an ordering temperature, and can have the wrong sign where couplings compete.", "A coupling's neighbours are the number of such pairs that an atom of its first site has, on average.", "With the same couplings, quantum spins S would have mean-field and Curie–Weiss temperatures (S + 1)/S times as large as these classical ones.", "An element's sites are numbered as they come in the structure.", "The remaining notes are on the crystal's structure and ground state.", "A real form can lie above another if it is made at high pressure or temperature. DFT can also misrank two forms, as r²SCAN puts rutile above anatase, and hcp Co above bcc.", "r²SCAN can choose the wrong magnetic order, or give one to a crystal that really has none."], "caution": "Some of these results are doubtful; see the notes after them.", "values": {"neel_temperature_K": null, "mean_field_temperature_K": null, "curie_weiss_temperature_K": -175, "model_keeps_the_order": false, "magnon_bandwidth_meV": null, "mean_spins_with_what_they_induce_μB": {"Ru": 2.88}, "chief_couplings": [{"pair": "Ru–Ru", "distance_Å": 2.74, "neighbours": 1, "spins": "opposed", "J_meV": -33.8}, {"pair": "Ru–Ru", "distance_Å": 5.97, "neighbours": 6, "spins": "67% opposed", "J_meV": -1.6}, {"pair": "Ru–Ru", "distance_Å": 7.1, "neighbours": 3, "spins": "67% opposed", "J_meV": -0.7}]}, "structure": {"cell": {"a": 5.968, "c": 17.892}, "sites": [["Ba", "2c", "1/3", "2/3", 0.25], ["Ba", "4e", 0, 0, 0.1355], ["Ba", "4f", "1/3", "2/3", 0.0156], ["Ru", "4f", "1/3", "2/3", 0.6733], ["O", "2a", 0, 0, 0], ["O", "6h", 0.813, 0.626, 0.25], ["O", "12k", 0.4878, 0.9756, 0.6165]], "relaxed_in": "r²SCAN", "starting_structure": "a measured one from the Crystallography Open Database"}, "ground_state": {"method": "r²SCAN", "program": "dft", "energy_above_hull_meV_per_atom": 9, "magnetic_order": "antiferromagnetic"}, "notes_on_the_results": {"notes": ["In this calculation it is an insulator. The moment on O3 (0.23 μB) counts as induced, and not as a spin. Induced moments are by Hirshfeld's partitioning.", "All of one atom's couplings add up to: Ru +37.6 meV. In such a sum each counts as positive where it favours this order. The model fades them out between 7 and 14 Å, and each sum is of the faded ones, though the chief couplings are given whole. In the model, parallel spins lie 41 meV per spin above this order, with the structure held.", "Cooled in UppASD, the model ends in a spiral or canted state, 0.63 meV per spin below this order. That gain is 3.3% of the cooled state's energy. In that state the Ru–Ru pairs at 5.97 Å that are parallel in this order have a mean cosine of −0.65, and the Ru–Ru pairs at 5.97 Å that are opposed in this order have a mean cosine of −0.42.", "In a classical Monte Carlo (UppASD) the cooled state orders at 13 K, against 150 K in mean field. Since that state isn't the collinear order that was calculated, neither of its temperatures is given as a value. Couplings from small turns may not hold so far from the calculated order, so they suggest only that turning some spins would lower it. Many other orders have almost the same energy, and the order in which the simulated sample began may only be frozen in, so the Monte Carlo's figure is an upper bound.", "The response is on a k-mesh of 30 points, with a smearing of 0.05 eV.", "The remaining notes are on the crystal's structure and ground state.", "The crystal lies 9 meV per atom above another structure of this formula, one built by analogy with a form of Ba₅Nb₂O₁₀, in space group C222_1.", "Without a U, the gap in r²SCAN of a compound with moments on an open d shell can be several times too narrow.", "The ground state leaves out spin–orbit coupling, which is strong on Ru, and can change or remove the moments, and with them the order and any gap."]}, "run_times": {"this_property": ["r²SCAN single point (68 atoms, 16 k-points, spin-polarised, light settings): 64 s on 16 vCPUs (Intel Xeon).", "r²SCAN single point with exchange couplings (68 atoms, 30 k-points, spin-polarised): 16 min on 16 vCPUs (Intel Xeon).", "UppASD, classical Heisenberg Monte Carlo temperature scan with the model's ground state (8 spins and 340 couplings per cell, supercells of some thousands of spins): 4.6 min on 2 vCPUs (AMD EPYC).", "Together these used 4.8 vCPU-hours."]}}